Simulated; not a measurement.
{"formula": "In2Ga2Al", "space_group": "P4/mbm", "property": "orbital make-up of the electronic states", "method": {"name": "r²SCAN, with Löwdin's projections of the states", "program": "our DFT code", "known_error": "In our tests on 61 crystals, our DFT code and VASP agreed within 0.05 eV on a centre and 1 point on a share nine times in ten, but another choice of orbitals often changes a share by 10 to 60% of itself, and typically moves a centre by 0.1 eV, or by 0.3 for an early metal's d and 0.7 for a metal's p."}, "notes": ["Our DFT code projects the states on free atoms' orbitals, made orthogonal by Löwdin's method, and our own script averages over energy, so counts and shares are approximate.", "A shell's centre is the mean energy of the middle 80% of its filled states, over all its element's atoms, and its marks are the means around their 10% and 90% points. Its count includes its share of the bonds, so a formally empty shell has one too.", "Energies are from the Fermi level, and states are counted down to −17 eV. A shell may have gaps between its marks, so its centre is a mean and needn't be a level. Weight in a distant band can pull a mark far out, and the centre too.", "Densities of states are of both spins, and are converged to about 5%, except beside narrow peaks and in dips. Those at the Fermi level are averaged over about 0.1 eV, so beside a steep edge they take in its tail.", "The rest of the states lies in shells that aren't named, such as most elements' outer s, or in no orbital, as between the atoms.", "These states are calculated without spin–orbit coupling, which would split In 5p."], "structure": {"cell": {"a": 6.967, "c": 4.434}, "sites": [["In", "4g", 0.1821, 0.6821, 0], ["Ga", "4h", 0.3687, 0.8687, 0.5], ["Al", "2b", 0, 0, 0.5]], "relaxed_in": "r²SCAN", "starting_structure": "a calculated one from the Alexandria database"}, "values": {"filled_shells": {"In 5s": {"electrons_per_atom": 1.2, "centre_eV": -4.35, "lower_mark_eV": -8.8, "upper_mark_eV": -0.9}, "In 5p": {"electrons_per_atom": 1.6, "centre_eV": -4.04, "lower_mark_eV": -9.0, "upper_mark_eV": -0.6}, "Ga 4s": {"electrons_per_atom": 1.2, "centre_eV": -5.87, "lower_mark_eV": -9.8, "upper_mark_eV": -1.3}, "Ga 4p": {"electrons_per_atom": 2.1, "centre_eV": -3.85, "lower_mark_eV": -8.2, "upper_mark_eV": -0.7}, "Al 3p": {"electrons_per_atom": 1.8, "centre_eV": -3.88, "lower_mark_eV": -8.7, "upper_mark_eV": -0.7}}, "states_at_the_fermi_level_per_eV_per_atom": 0.41, "mean_states_per_eV_per_atom_in_ranges_from_the_fermi_level": {"−1.5 to 0 eV": 0.4, "−0.3 to 0 eV": 0.44, "0 to 0.3 eV": 0.42, "0 to 1.5 eV": 0.4}, "shares_at_the_fermi_level_percent": {"Ga 4p": 30, "In 5p": 25, "In 5s": 15, "Al 3p": 14, "Ga 4s": 8, "the rest": 8}, "states_at_the_fermi_level_per_eV_per_atom_of_its_element": {"In 5s": 0.16, "In 5p": 0.26, "Ga 4s": 0.082, "Ga 4p": 0.31, "Al 3p": 0.29}}, "ground_state": {"method": "r²SCAN", "program": "our DFT code", "energy_above_hull_meV_per_atom": 131, "magnetic_order": "none"}, "notes_on_the_results": {"notes": ["Within 1.5 eV of the Fermi level the density of states, per eV and atom and averaged over about 0.1 eV, is highest (0.44) at −0.05 eV. Within 1.5 eV of the Fermi level it is lowest (0.32) at +0.70 eV."]}, "run_times": {"this_property": ["Our DFT code, r²SCAN single point with density of states (10 atoms, 200 k-points, 1,500-point k-mesh for the density of states): 15 s on 16 vCPUs (AMD EPYC)."]}}